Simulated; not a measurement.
{"formula": "Ag2HgSnTe2S2", "space_group": "C2", "property": "Seebeck coefficient against doping and temperature", "of": {"carriers": "holes"}, "method": {"name": "Boltzmann equation at a constant relaxation time, on HSE06's bands with spin–orbit coupling, as our own script fitted them to its levels and r²SCAN's", "program": "The DFT code and BoltzTraP2 26.3.1", "known_error": "In our tests on 16 doped crystals with gaps under 1 eV in r²SCAN, it missed 66 measured coefficients by 20 μV/K in the median, and nine in ten by under 70."}, "notes": ["BoltzTraP2 interpolated the bands from 359 k-points that symmetry leaves distinct, and misses further points near the edges by about 1 meV.", "The undoped values hang on the gap, and the coefficient above all on the assumption that electrons and holes have the same relaxation time. At 300 and 600 K they hold only for a perfect crystal, since a real one's defects can outnumber so few carriers. At 300 K the coefficient can be tens of μV/K off, since the sums count no state over 18 kT from the Fermi level.", "Each mass is that of one parabolic band with as many holes and the same conductivity or Seebeck coefficient. Those are of the holes alone, and count the undoped crystal's own among them.", "The values without an axis are for grains of all orientations side by side. In so low a symmetry the axes are the conductivity's principal ones, which are found anew at each doping and temperature.", "While one sign of carrier conducts, the coefficient depends on how the relaxation time changes with energy, and not on its length. The second set of values has scattering in proportion to the density of states, which in doped crystals missed measurements by more, nearly always falling short, and sometimes had the wrong sign.", "Doping only moves the Fermi level in the static crystal's bands, which is crude at 10²¹ per cm³. Phonon drag and polarons are left out, and whether the crystal can be so doped or so heated isn't calculated.", "The remaining notes are on the crystal's structure and ground state.", "The ground state's two gaps alone don't show whether spin–orbit coupling has inverted the bands.", "r²SCAN+rVV10 puts Cu's and Ag's filled d levels too high, so such a compound's gap is typically 0.6 to 1.1 eV too narrow, and can close."], "caution": "Some of these results are doubtful; see the notes after them.", "structure": {"cell": {"a": 13.695, "b": 6.025, "c": 6.037, "beta": 115.1}, "sites": [["Ag", "4c", 0.247, 0, 0.3164], ["Hg", "2a", 0, 0.5451, 0], ["Sn", "2b", 0, 0.0584, 0.5], ["Te", "4c", 0.1405, 0.7852, 0.8666], ["S", "4c", 0.1143, 0.2687, 0.3588]], "relaxed_in": "r²SCAN+rVV10", "starting_structure": "a calculated one from the Open Quantum Materials Database"}, "values": {"net_doping_per_cm3": [1e+18, 1e+19, 1e+20, 1e+21], "seebeck_coefficient_microvolt_per_K": {"300 K": [398, 224, 119, 62], "600 K": [565, 383, 220, 105], "900 K": [26, 453, 290, 137]}, "seebeck_coefficient_with_scattering_by_density_of_states_microvolt_per_K": {"300 K": [289, 111, 33, 10], "600 K": [304, 235, 88, 29], "900 K": [-364, 48, 146, 50]}, "seebeck_coefficient_by_axis_microvolt_per_K": {"best conducting": {"300 K": [369, 193, 106, 68], "600 K": [543, 362, 212, 111], "900 K": [40, 448, 288, 142]}, "second": {"300 K": [419, 243, 126, 58], "600 K": [575, 392, 222, 102], "900 K": [16, 456, 290, 136]}, "third": {"300 K": [454, 273, 129, 59], "600 K": [589, 407, 228, 101], "900 K": [17, 458, 293, 130]}}, "conductivity_over_relaxation_time_1e18_per_ohm_m_s": {"300 K": [0.06, 0.53, 3.9, 30], "600 K": [0.041, 0.4, 3.6, 29], "900 K": [0.095, 0.34, 3.1, 26]}, "conductivity_over_relaxation_time_by_axis_1e18_per_ohm_m_s": {"best conducting": {"300 K": [0.097, 0.8, 4.4, 35], "600 K": [0.052, 0.5, 4.1, 33], "900 K": [0.11, 0.4, 3.6, 31]}, "second": {"300 K": [0.05, 0.47, 4.0, 31], "600 K": [0.039, 0.38, 3.6, 29], "900 K": [0.093, 0.33, 3.1, 26]}, "third": {"300 K": [0.033, 0.33, 3.3, 26], "600 K": [0.031, 0.31, 3.0, 24], "900 K": [0.083, 0.28, 2.7, 22]}}, "undoped_seebeck_coefficient_microvolt_per_K": {"300 K": -613, "600 K": -354, "900 K": -243}, "undoped_seebeck_coefficient_with_scattering_by_density_of_states_microvolt_per_K": {"300 K": -956, "600 K": -497, "900 K": -325}, "undoped_seebeck_coefficient_by_axis_microvolt_per_K": {"best conducting": {"300 K": -474, "600 K": -333, "900 K": -233}, "second": {"300 K": -677, "600 K": -366, "900 K": -256}, "third": {"300 K": -761, "600 K": -368, "900 K": -241}}, "undoped_conductivity_over_relaxation_time_1e18_per_ohm_m_s": {"300 K": 1.1e-05, "600 K": 0.01, "900 K": 0.13}, "undoped_conductivity_over_relaxation_time_by_axis_1e18_per_ohm_m_s": {"best conducting": {"300 K": 1.4e-05, "600 K": 0.012, "900 K": 0.15}, "second": {"300 K": 1.1e-05, "600 K": 0.0099, "900 K": 0.13}, "third": {"300 K": 8.7e-06, "600 K": 0.0085, "900 K": 0.12}}, "undoped_carriers_of_each_sign_per_cm3": {"300 K": 35000000000000.0, "600 K": 3.8e+16, "900 K": 5.9e+17}, "fermi_level_below_the_valence_band_top_eV": {"300 K": [-0.05, 0.02, 0.11, 0.29], "600 K": [-0.19, -0.07, 0.07, 0.27], "900 K": [-0.35, -0.19, 0.0, 0.24]}, "conductivity_mass_in_electron_masses": {"300 K": [0.47, 0.53, 0.72, 0.93], "600 K": [0.7, 0.71, 0.79, 0.98], "900 K": [0.85, 0.86, 0.9, 1.1]}, "seebeck_mass_in_electron_masses": {"300 K": [0.48, 0.55, 0.96, 2.1], "600 K": [0.95, 0.99, 1.2, 1.9], "900 K": [1.3, 1.4, 1.5, 1.8]}, "highest_power_factor_over_relaxation_time_1e10_W_per_m_K2_s": {"300 K": 12, "600 K": 32, "900 K": 49}, "doping_at_that_power_factor_per_cm3": {"300 K": 1e+21, "600 K": 9e+20, "900 K": 9e+20}, "seebeck_coefficient_at_that_power_factor_microvolt_per_K": {"300 K": 62, "600 K": 109, "900 K": 144}, "with_a_coefficient_of_at_least_100_microvolt_per_K": {"highest_power_factor_over_relaxation_time_1e10_W_per_m_K2_s": {"300 K": 6.4}, "doping_at_that_power_factor_per_cm3": {"300 K": 2e+20}, "seebeck_coefficient_at_that_power_factor_microvolt_per_K": {"300 K": 101}}, "gap_of_these_bands_eV": 0.58}, "ground_state": {"method": "r²SCAN+rVV10", "program": "dft", "energy_above_hull_meV_per_atom": 59, "magnetic_order": "none"}, "notes_on_the_results": {"notes": ["The bands are r²SCAN's, corrected by a fit to HSE06's own levels at 53 k-points. Near the edges the fit misses a point that is left out of it by about 7 meV, on average.", "The bands have a gap of 0.58 eV, against a gap of 0.18 eV in r²SCAN with spin–orbit coupling. HSE06 was made self-consistent on a thin k-mesh, which can widen a narrow gap by about 0.05 eV.", "Within 0.3 eV of their top, the valence bands have maxima at a point near k = (0.14, 0, −0.06) (one valley, in one spin–orbit branch), at a point near k = (0, 0.03, 0) (2 valleys, in one spin–orbit branch, 0.15 eV lower) and at Γ (one valley, in one spin–orbit branch, 0.17 eV lower). Here k is in the reciprocal axes of the conventional cell. Valleys with a barrier of under 15 meV between them count as one. Where the coupling parts the spins, a valley that is named for a point may lie beside it.", "The undoped crystal's own electrons and holes change the coefficient by 10 μV/K or more up to 10¹⁸ per cm³ at 600 K and up to 10¹⁹ at 900 K, and the second set's often at heavier doping and lower temperature too. Those values hang on the gap, and on giving electrons and holes the same relaxation time.", "The highest power factor is sought among the dopings of 10¹⁷ to 10²¹ per cm³ that give the coefficient the carriers' own sign, and leave the Fermi level within 0.5 eV of the gap. At 300 K it is still rising at one of those limits. At 300 K its coefficient is under 100 μV/K in size, so the carriers' own conduction of heat would leave a poor thermoelectric."]}, "run_times": {"this_property": ["r²SCAN single point, 2 runs (8 atoms): 6 s (48 k-points) and 18 s (200 k-points) on 4 vCPUs (AMD EPYC).", "r²SCAN single point with band energies (8 atoms, 96 k-points, bands at 194 k-points): 19 s on 16 vCPUs (AMD EPYC).", "r²SCAN single point with band energies, 3 runs (8 atoms, 96 k-points): from 13 s (bands at 6 k-points) to 19 s (bands at 16 k-points) on 4 vCPUs (AMD EPYC), summing to 48 s.", "r²SCAN+SOC single point with band energies, 8 runs (8 atoms, 75 k-points): from 16 s (bands at 7 k-points) to 44 s (bands at 82 k-points) on 16 vCPUs (AMD EPYC), summing to 4.4 min.", "Gaussian-process model of a hybrid's correction to the bands, 4 runs: 2 s each on 4 vCPUs (AMD EPYC), summing to 8 s.", "HSE06+SOC single point with band energies, 3 runs (8 atoms, 16 k-points, light settings): from 3.7 min (bands at 14 k-points) to 4.9 min (bands at 18 k-points) on 16 vCPUs (AMD EPYC), summing to 12 min.", "BoltzTraP2, band interpolation and Boltzmann transport (8 atoms, 8 bands, 359 irreducible k-points): 19 s on 4 vCPUs (AMD EPYC).", "BoltzTraP2, band interpolation and search for valleys (8 atoms, 8 bands, 359 irreducible k-points): 16 s on 4 vCPUs (AMD EPYC).", "Together these used 4.7 vCPU-hours."]}}